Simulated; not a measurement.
{"formula": "Fe4GaAl3", "space_group": "Pmmm", "property": "orbital make-up of the electronic states", "method": {"name": "r²SCAN, with Löwdin's projections of the states", "program": "our DFT code", "known_error": "In our tests on 61 crystals, our DFT code and VASP agreed within 0.05 eV on a centre and 1 point on a share nine times in ten, but another choice of orbitals often changes a share by 10 to 60% of itself, and typically moves a centre by 0.1 eV, or by 0.3 for an early metal's d and 0.7 for a metal's p."}, "notes": ["Our DFT code projects the states on free atoms' orbitals, made orthogonal by Löwdin's method, and our own script averages over energy, so counts and shares are approximate.", "A shell's centre is the mean energy of the middle 80% of its filled states, over all its element's atoms, and its marks are the means around their 10% and 90% points. Its count includes its share of the bonds, so a formally empty shell has one too.", "Energies are from the Fermi level, and states are counted down to −12 eV, or −17 for Ga 4s, Ga 4p and Al 3p. A shell may have gaps between its marks, so its centre is a mean and needn't be a level. Weight in a distant band can pull a mark far out, and the centre too.", "Densities of states are of both spins, and are converged to about 5%, except beside narrow peaks and in dips. Those at the Fermi level are averaged over about 0.1 eV, so beside a steep edge they take in its tail.", "The rest of the states lies in shells that aren't named, such as most elements' outer s, or in no orbital, as between the atoms. Most metals' empty p shells aren't projected on, so their neighbours' counts and shares take in part of that weight.", "The remaining notes are on the crystal's structure and ground state.", "r²SCAN can give a metal moments that are too large, or that the real one lacks, and can choose the wrong order."], "caution": "The crystal's structure or ground state is in some doubt; see the notes after the results.", "values": {"filled_shells": {"Fe 3d": {"electrons_per_atom": 6.8, "centre_eV": -2.83, "lower_mark_eV": -4.7, "upper_mark_eV": -1.0}, "Ga 4s": {"electrons_per_atom": 1.1, "centre_eV": -7.9, "lower_mark_eV": -10.7, "upper_mark_eV": -3.6}, "Ga 4p": {"electrons_per_atom": 2.6, "centre_eV": -4.37, "lower_mark_eV": -8.3, "upper_mark_eV": -1.2}, "Al 3p": {"electrons_per_atom": 2.5, "centre_eV": -4.35, "lower_mark_eV": -8.6, "upper_mark_eV": -1.2}}, "states_at_the_fermi_level_per_eV_per_atom": 0.22, "mean_states_per_eV_per_atom_in_ranges_from_the_fermi_level": {"−1.5 to 0 eV": 0.54, "−0.3 to 0 eV": 0.3, "0 to 0.3 eV": 0.21, "0 to 1.5 eV": 0.76}, "shares_at_the_fermi_level_percent": {"Fe 3d": 74, "Al 3p": 12, "Ga 4p": 5, "the rest": 9}, "states_at_the_fermi_level_per_eV_per_atom_of_its_element": {"Fe 3d": 0.33, "Ga 4s": 0.006, "Ga 4p": 0.083, "Al 3p": 0.073}}, "structure": {"cell": {"a": 3.732, "b": 3.7, "c": 7.403}, "sites": [["Fe", "1a", 0, 0, 0], ["Fe", "1c", 0, 0, 0.5], ["Fe", "2r", 0, 0.5, 0.2508], ["Ga", "1f", 0.5, 0.5, 0], ["Al", "1h", 0.5, 0.5, 0.5], ["Al", "2s", 0.5, 0, 0.2485]], "relaxed_in": "r²SCAN", "starting_structure": "a calculated one from the Alexandria database"}, "ground_state": {"method": "r²SCAN", "program": "our DFT code", "energy_above_hull_meV_per_atom": 0, "magnetic_order": "antiferromagnetic"}, "notes_on_the_results": {"notes": ["Within 1.5 eV of the Fermi level the density of states, per eV and atom and averaged over about 0.1 eV, is highest (1.24) at +1.10 eV. Within 1.5 eV of the Fermi level it is lowest (0.17) at +0.10 eV.", "The remaining notes are on the crystal's structure and ground state.", "The crystal's relaxation moved far from the starting structure."]}, "run_times": {"this_property": ["Our DFT code, r²SCAN single point with density of states (16 atoms, 250 k-points, 1,458-point k-mesh for the density of states, spin-polarised): 74 s on 16 vCPUs (Intel Xeon)."]}}